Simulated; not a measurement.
{"step": "H2O* + O* → 2 OH*", "covered_by": "O*, 21 in the cell, or 13.7 a nm²", "face": "NbSi₂(10-12)", "about": "Part of a network of reactions for the thermal atomic layer deposition of NbSi2 on itself. The slab was cut from the crystal at rev-vdW-DF2's lattice (a = 4.810, c = 6.607 Å), and is 7.6 Å thick, with its lowest 52% of atoms held and Si outermost. In rev-vdW-DF2 it had the lowest surface energy, by only 1 to 3%, of 24 endings of 6 low-index faces that aren't polar, each in its smallest cell, at chemical potentials midway between those of the film's equilibria with its two neighbouring solids. In rev-vdW-DF2's tests of this slab with Cl, CO and an adatom, a finer k-mesh than the energies' moved an energy of adsorption by up to 0.006 eV (0.5%), a wider cell (where the site was the same) by 0.01 eV (1.0%), and more held layers by 0.03 eV (2.5%), where the percentages are of those energies' mean size.", "method": "Plane-wave PAW DFT in our DFT code. rev-vdW-DF2 made the structures and vibrations, from starts that learned potentials proposed, and r²SCAN+rVV10, optB88-vdW and RPBE are single points on those structures. optB88-vdW is close kin to rev-vdW-DF2, so their agreement shows little. RPBE has no dispersion, so it binds large fragments too weakly, to the slab and to each other. A star marks what is adsorbed. Energies are electronic, with no zero-point energy unless they say so. PET-MAD ran with D3 dispersion. The slab is Nb27Si60, with its lowest 45 atoms held, in a cell of 1.53 nm² by 22.5 Å, with a dipole correction. Its k-mesh is 2×2 shifted for structures and 3×3 shifted for energies, which are extrapolated from a Gaussian smearing of 0.2 eV. Each energy had a search for lower electronic states. rev-vdW-DF2's also tested for a magnet, and the other methods have spin only where it found one. In a bond or a structure the slab's atoms are marked (s) and the layer's (l), and z is from the slab's highest atom under the layer alone. Atoms count as bonded within 1.22 times the sum of their covalent radii plus 0.1 Å, and hollows of different stacking aren't told apart. Wavenumbers are with the slab held still, so by the reduced mass the stretch of a bond to one of its atoms is too low, by up to about half where that atom is much the lighter. The layer is held still too, so the stretch of a heavy atom's bond to one of its light atoms can be several times too low. The layer's copies are spectators, and whatever the equation names is added to them. Every structure has that same count, which stay whole on the slab but are arranged anew, and its energy is taken against the layer alone, as its own search arranged it, which needn't be the lowest way. What is added can squeeze the spectators into the rest of a small cell, which can cost more than on a wide face at this coverage. Only a metal atom that is added, bare or in a complex, may bond to spectators, and not if one of its ligands is their like. Any other bond to one counts as another species, and so as another step. Whether such a layer would form, or last at a process's temperature, isn't tested here. Each reactant and product is at its lowest found, in a cell of its own with the whole layer.", "the_layer_alone_in_rev-vdW-DF2": {"copies_by_their_bonds": {"O to 2 Si": 8, "O to 2 Nb and 1 Si": 6, "O to 1 Nb and 2 Si": 4, "O to 1 Nb and 1 Si": 3}, "copies_under_a_slab_atom": 2, "it_rebuilds_the_face": "It moves atoms of the slab by up to about 1.3 Å."}, "search": "The learned potential PET-MAD began 18 scans and 40 guesses with the bonds half made, tried tops in 80 further arrangements of the spectators, and refined the lowest. DFT tried 3 of its lowest paths, and a lower one may exist. Moves between sites, of the spectators too, are taken to be faster than the step.", "known_errors": ["Against 15 barriers of small molecules on Ru, Rh, Ir and NiAl, derived from measurements (three are those of functionals that match molecular beams, one of them RPBE), the mean absolute error was 0.41 eV (46% of the mean size) in rev-vdW-DF2, 0.50 (55%) in r²SCAN+rVV10, 0.35 (39%) in optB88-vdW and 0.16 (18%) in RPBE. On average rev-vdW-DF2 put the 7 from the gas 0.56 eV (77%) too low, the 5 splittings on the surface 0.29 eV (31%) too low and the 3 recombinations 0.28 eV (22%) too high. In rev-vdW-DF2, 29 differences between them of over 0.2 eV (0.87 on average) were 58% off, and 86% had the right sign. So rev-vdW-DF2 missed our pass mark (0.2 eV and 25%, with differences under 50% off and 85% right in sign). RPBE met it. Trends between faces are barely tested. No measured case had a halogen, a precursor or a large ligand, or was on Mo or a silicide.", "That check is of clean faces. Among spectators only two values were checked, water's binding among O on Ru and CO's barrier to burning among O on Rh (with 0.44 of a layer, against the measured 0.5), and the mean absolute error was 0.18 eV (20% of the mean size) in rev-vdW-DF2, 0.33 (37%) in r²SCAN+rVV10, 0.18 (21%) in optB88-vdW and 0.27 (30%) in RPBE. These are too few for a pass.", "A lower arrangement may exist. A fragment that is no step's reactant has seldom had such a start.", "Of 161 random states and tops on covered faces, a search twice as long from another seed found one lower by over 0.1 eV for 29 (18%), by 1.12 eV at most, and only a higher one for 25. It found one for 1 of the 2 that had none.", "In 14 random cases with no spin in the narrower cells, VASP's r²SCAN+rVV10 gave the saddles' heights over their two ends within 0.008 eV of this program's on average (1.0% of their mean size), and 0.04 eV at worst."], "outcome": "The top is a saddle that was converged on DFT's forces, with a negative curvature along its mode. DFT relaxations from its two sides gave the structures before and after it. Those could stop at 0.05 eV/Å, so either may be a shelf and no true minimum.", "top_above_the_reactants_eV": {"covered": {"rev-vdW-DF2": 0.04, "r²SCAN+rVV10": 0.06, "optB88-vdW": 0.05, "RPBE": 0.06, "range": "0.02 eV, of values near zero (0.02 eV without RPBE)"}, "clean": {"rev-vdW-DF2": 0.12, "r²SCAN+rVV10": 0.17, "optB88-vdW": 0.2, "RPBE": 0.21}}, "top_above_the_products_eV": {"covered": {"rev-vdW-DF2": 2.81, "r²SCAN+rVV10": 2.96, "optB88-vdW": 3.03, "RPBE": 2.7, "range": "0.33 eV, 11% of their mean size (0.22 eV without RPBE)"}, "clean": {"rev-vdW-DF2": 0.7, "r²SCAN+rVV10": 0.91, "optB88-vdW": 0.71, "RPBE": 0.77}}, "reaction_energy_eV": {"covered": {"rev-vdW-DF2": -2.77, "r²SCAN+rVV10": -2.9, "optB88-vdW": -2.98, "RPBE": -2.64, "range": "0.34 eV, 12% of their mean size (0.21 eV without RPBE)", "signs": "agree"}, "clean": {"rev-vdW-DF2": -0.58, "r²SCAN+rVV10": -0.74, "optB88-vdW": -0.5, "RPBE": -0.57}}, "rise_of_the_top_from_the_clean_face_eV": {"rev-vdW-DF2": -0.52, "r²SCAN+rVV10": -0.91, "optB88-vdW": -0.56, "RPBE": -0.42, "range": "0.49 eV, 81% of their mean size (0.39 eV without RPBE)", "signs": "agree"}, "rates": {"about": "By transition-state theory, at kT/h over the highest in free energy of the top and the two sides, with no tunnelling, diffusion or count of equivalent paths. Where two fragments meet, a constant is per site, and is to be multiplied by both coverages. The adsorbate's atoms vibrate harmonically on a rigid slab, with imaginary modes and those under 50 cm⁻¹ raised to that, which understates the entropy of what is loosely bound. They leave out the layer's own vibrations and the entropy of its arrangements.", "°C": [200, 300, 400], "forward": {"rev-vdW-DF2_zero_point_change_to_the_top_eV": -0.1, "rev-vdW-DF2_prefactor_over_the_top_at_300_°C_per_s": "4.5e+12", "log10_rate_constant_per_s": {"rev-vdW-DF2": [13.0, 13.1, 13.1], "r²SCAN+rVV10": [13.0, 13.0, 13.0], "optB88-vdW": [13.0, 13.1, 13.1], "RPBE": [13.0, 13.0, 12.9], "range": [0.0, 0.1, 0.2], "range_without_RPBE": [0.0, 0.1, 0.1]}}, "backward": {"rev-vdW-DF2_zero_point_change_to_the_top_eV": -0.06, "rev-vdW-DF2_prefactor_over_the_top_at_300_°C_per_s": "4.3e+11", "log10_rate_constant_per_s": {"rev-vdW-DF2": [-17.9, -12.7, -9.0], "r²SCAN+rVV10": [-19.3, -13.9, -10.1], "optB88-vdW": [-20.1, -14.5, -10.7], "RPBE": [-16.5, -11.6, -8.2], "range": [3.6, 2.9, 2.5], "range_without_RPBE": [2.2, 1.8, 1.7]}}}, "in_rev-vdW-DF2": {"apart": {"H2O*": "O to 1 Si", "O*": "O to 2 Si", "OH*": "O to 1 Si"}, "along_the_path": {"before": {"eV_against_the_top_on_the_structures_mesh": -0.11, "parting_O1–H3_Å": 1.02, "forming_H3–O4_Å": 1.61, "bonded": "O to 1 Si; O to 2 Si"}, "top": {"eV_against_the_top_on_the_structures_mesh": 0.0, "parting_O1–H3_Å": 1.29, "forming_H3–O4_Å": 1.15, "bonded": "O to 1 Si; O to 2 Si"}, "after": {"eV_against_the_top_on_the_structures_mesh": -0.01, "parting_O1–H3_Å": 1.47, "forming_H3–O4_Å": 1.06, "bonded": "O to 1 Si; O to 2 Si"}}, "at_the_top": {"bonds_to_the_slab_Å": {"O1–Si(s)": [1.75], "O4–Si(s)": [1.7, 1.75]}, "own_bonds_Å": {"O1–H2": 0.97, "H3–O4": 1.15}, "bader_charge_e": -1.65, "bader_charges_e": {"O1": -1.33, "H2": 0.61, "H3": 0.64, "O4": -1.57}, "work_function_eV": {"the_layer_alone": 5.9, "with_it": 5.54}, "wavenumbers_cm-1": "306i 198 265 382 507 591 694 831 981 1091 1574 3662", "to_the_nearest_spectators_Å": ["O1–O(l) 2.57", "O4–O(l) 2.59", "O4–O(l) 2.65"], "structure_Å": "O1 0.00 0.00 1.25; H2 -0.74 0.41 1.73; H3 1.08 0.67 1.00; O4 2.10 0.90 0.52; Si(s) -0.43 -0.95 -0.15; Si(s) 2.61 -0.35 -0.60; Si(s) 2.59 2.28 -0.36; O(l) 1.18 -1.24 -0.67; O(l) 3.51 -1.27 0.44; O(l) 1.87 3.54 0.34"}}, "doubts": ["Some of these results are doubtful; see the notes after them."], "notes_on_the_results": {"doubts": ["H2O*, with the layer, moves an atom of the slab by about 1.31 Å, so it doesn't simply lie on the face as that was cut.", "O*, with the layer, moves an atom of the slab by about 1.25 Å, so it doesn't simply lie on the face as that was cut.", "O* on the clean face moves an atom of the slab by 0.78 Å, so it doesn't simply lie on the face as that was cut.", "OH*, with the layer, moves an atom of the slab by about 1.59 Å, so it doesn't simply lie on the face as that was cut.", "The top, with the layer, moves an atom of the slab by about 1.28 Å, so it doesn't simply lie on the face as that was cut.", "In rev-vdW-DF2 the minimum just after the top is shallow, and lies about 2.80 eV above the products' own states. The way on from there wasn't followed, so the barrier may be too low."]}, "run_times": ["a search for a fragment's layers with the learned potential PET-MAD (123 atoms): 10,681 s on 16 vCPUs (AMD EPYC).", "anneals by molecular dynamics, and relaxations with a learned potential, and not DFT (108 atoms): 64 s on one shared H100.", "relaxations with a learned potential, and not DFT (108 atoms): 1 s on one shared H100.", "rev-vdW-DF2 relaxation of a slab in our DFT code, 5 runs (108 atoms): 104 to 371 s each on 16 vCPUs (AMD EPYC, Intel Xeon).", "rev-vdW-DF2 single point on a slab in our DFT code, with a search for lower electronic states, 3 runs (108 to 112 atoms): 23 to 368 s each on 16 vCPUs (AMD EPYC, Intel Xeon).", "a search for a fragment's poses with the learned potential PET-MAD (90 atoms): 194 s on 16 vCPUs (Intel Xeon).", "a search for a step's saddles with the learned potential PET-MAD, 2 runs (91 to 112 atoms): 419 to 1,879 s each on 16 vCPUs (AMD EPYC).", "a search for a fragment's poses among spectators with the learned potential PET-MAD (111 atoms): 1,657 s on 16 vCPUs (Intel Xeon).", "rev-vdW-DF2 search for a saddle and its ends in our DFT code, with the learned potential PET-MAD choosing the steps (112 atoms): 1,025 s on 16 vCPUs (Intel Xeon).", "r²SCAN+rVV10 single point on a slab in our DFT code, with a search for lower electronic states, 2 runs (108 to 112 atoms): 145 to 242 s each on 16 vCPUs (AMD EPYC).", "optB88-vdW single point on a slab in our DFT code, with a search for lower electronic states, 2 runs (108 to 112 atoms): 68 to 80 s each on 16 vCPUs (AMD EPYC).", "RPBE single point on a slab in our DFT code, with a search for lower electronic states, 2 runs (108 to 112 atoms): 62 to 66 s each on 16 vCPUs (AMD EPYC).", "rev-vdW-DF2 force constants of an adsorbate by finite differences in our DFT code (112 atoms): 685 s on 16 vCPUs (Intel Xeon)."]}